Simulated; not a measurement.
{"formula": "Y2Rh2Pd", "space_group": "P4/mbm", "property": "electric field gradients and quadrupole couplings", "method": {"name": "r²SCAN", "program": "our DFT code", "known_error": "In our tests on 74 crystals, 83 quadrupole couplings of various elements lay typically 10% from the measured ones, and within 25% four times in five, though small ones can be far off."}, "notes": ["The gradients are for atoms at rest. Vzz is the tensor's principal value of largest size. A coupling is the size of eQVzz/h, for the isotope's tabulated quadrupole moment Q (Stone, IAEA, INDC(NDS)-0833, 2021).", "The gradient at Pd is what is left of large parts that cancel. In our repeats of gradients over 0.3 × 10²¹ V/m² that passed our other checks, our DFT code's and VASP's sizes differed by over a quarter at 3 of 36 sites of Pd and 12 of 55 of Pt."], "caution": "Some of these results are doubtful; see the notes after them.", "values": {"sites": {"Y": {"Vzz_1e21_V_per_m2": -7.58, "asymmetry": 0.24}, "Rh": {"Vzz_1e21_V_per_m2": 11.0, "asymmetry": 0.53}, "Pd": {"Vzz_1e21_V_per_m2": 8.42, "asymmetry": 0.0, "Vzz_axis": "along c", "isotope": "105Pd", "quadrupole_coupling_size_MHz": 134, "highest_NQR_line_MHz": 40.3}}}, "structure": {"cell": {"a": 7.157, "c": 3.832}, "sites": [["Y", "4g", 0.177, 0.677, 0], ["Rh", "4h", 0.3694, 0.8694, 0.5], ["Pd", "2b", 0, 0, 0.5]], "relaxed_in": "r²SCAN", "starting_structure": "a calculated one from the Alexandria database"}, "ground_state": {"method": "r²SCAN", "program": "our DFT code", "energy_above_hull_meV_per_atom": 74, "magnetic_order": "none"}, "notes_on_the_results": {"notes": ["By Löwdin's projections, Pd's d orbitals hold 9.33 electrons, and dxy + dx²−y² − (dxz + dyz)/2 − dz² is −0.13, with z along the axis of Vzz. These counts move charge from anions to cations, so they compare only between sites with like neighbours, and to about 0.03 electron. A positive imbalance makes Vzz more positive, but uneven p orbitals, which aren't counted, often outweigh it.", "At Y and Rh, a coarser mesh of k-points may change the gradient by up to a quarter, or by 0.04 × 10²¹ V/m² where it is small."]}, "run_times": {"this_property": ["Our DFT code, r²SCAN single point with electric field gradients, 2 runs (10 atoms): 7 s (980 k-points) and 11 s (1,920 k-points) on 16 vCPUs (AMD EPYC).", "Our DFT code, r²SCAN single point (10 atoms, 448 k-points): 25 s on 4 vCPUs (AMD EPYC).", "Together these used 6.5 vCPU-minutes."]}}